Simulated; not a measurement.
{"formula": "CuCrZrS4", "space_group": "P2/m", "property": "orbital make-up of the electronic states", "method": {"name": "r²SCAN, with Löwdin's projections of the states", "program": "our DFT code", "known_error": "In our tests on 61 crystals, our DFT code and VASP agreed within 0.05 eV on a centre and 1 point on a share nine times in ten, but another choice of orbitals often changes a share by 10 to 60% of itself, and typically moves a centre by 0.1 eV, or by 0.3 for an early metal's d and 0.7 for a metal's p."}, "notes": ["Our DFT code projects the states on free atoms' orbitals, made orthogonal by Löwdin's method, and our own script averages over energy, so counts and shares are approximate.", "A shell's centre is the mean energy of the middle 80% of its filled states, over all its element's atoms, and its marks are the means around their 10% and 90% points. Its count includes its share of the bonds, so a formally empty shell has one too.", "The shares of the highest filled and the lowest empty state are means over any states that are degenerate with them. Those within 0.3 eV can differ, since a flatter band nearby can outweigh that state.", "The rest of the states lies in shells that aren't named, such as most elements' outer s, or in no orbital, as between the atoms. Most metals' empty p shells aren't projected on, so their neighbours' counts and shares take in part of that weight.", "The remaining notes are on the crystal's structure and ground state.", "r²SCAN can choose the wrong magnetic order, or give one to a crystal that really has none."], "caution": "The crystal's structure or ground state is in some doubt; see the notes after the results.", "structure": {"cell": {"a": 6.084, "b": 3.594, "c": 11.688, "beta": 91.95}, "sites": [["Cu", "1a", 0, 0, 0], ["Cu", "1h", 0.5, 0.5, 0.5], ["Cr", "2m", 0.0164, 0, 0.2579], ["Zr", "2n", 0.4967, 0.5, 0.243], ["S", "2m", 0.3175, 0, 0.1192], ["S", "2m", 0.3149, 0, 0.6281], ["S", "2n", 0.143, 0.5, 0.8632], ["S", "2n", 0.1747, 0.5, 0.3744]], "relaxed_in": "r²SCAN", "starting_structure": "a calculated one from the Materials Project"}, "values": {"filled_shells": {"Cu 3d": {"electrons_per_atom": 9.7, "centre_eV": -2.07, "lower_mark_eV": -3.9, "upper_mark_eV": -0.9}, "Cr 3d": {"electrons_per_atom": 4.7, "centre_eV": -2.74, "lower_mark_eV": -5.7, "upper_mark_eV": -1.2}, "Zr 4d": {"electrons_per_atom": 2.7, "centre_eV": null, "lower_mark_eV": null, "upper_mark_eV": -1.5}, "S 3p": {"electrons_per_atom": 4.7, "centre_eV": -3.66, "lower_mark_eV": -5.6, "upper_mark_eV": -1.3}}, "shares_within_0.3_eV_of_the_valence_band_top_percent": {"S 3p": 49, "Cu 3d": 35, "Zr 4d": 6, "Cr 3d": 5, "the rest": 5}, "shares_within_0.3_eV_of_the_conduction_band_bottom_percent": {"Zr 4d": 64, "S 3p": 18, "Cr 3d": 7, "Cu 3d": 3, "the rest": 8}, "shares_of_the_highest_filled_state_percent": {"S 3p": 52, "Cu 3d": 32, "Zr 4d": 9, "Cr 3d": 2, "the rest": 5}, "shares_of_the_lowest_empty_state_percent": {"Zr 4d": 70, "S 3p": 14, "Cr 3d": 8, "the rest": 8}}, "ground_state": {"method": "r²SCAN", "program": "our DFT code", "energy_above_hull_meV_per_atom": 85, "magnetic_order": "antiferromagnetic"}, "notes_on_the_results": {"notes": ["Part of Zr 4d lies far down, among the s bands, which pull its lower mark down to −11.1 eV, and can pull its centre too, which comes out at −4.33 eV, so neither is given as a value.", "Energies are from the valence-band top, and states are counted down to −12 eV, or −17 for Cr 3d, Zr 4d and S 3p. A shell may have gaps between its marks, so its centre is a mean and needn't be a level. Weight in a distant band can pull a mark far out, and the centre too.", "The remaining notes are on the crystal's structure and ground state.", "The crystal lies 85 meV per atom above another structure of this formula, one from the Materials Project in space group Imma.", "Without a U, the gap in r²SCAN of a compound with moments on an open d shell can be several times too narrow."]}, "run_times": {"this_property": ["Our DFT code, r²SCAN single point with density of states (28 atoms, 72 k-points, 400-point k-mesh for the density of states, spin-polarised): 2.9 min on 16 vCPUs (Intel Xeon)."]}}